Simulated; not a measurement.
{"film": "Mo3Si", "face": "Mo₃Si(110)", "precursor": "Mo(PF3)6", "co_reactants": ["SiHCl3", "H2"], "about": "A calculated cycle of thermal atomic layer deposition (ALD), in growth on one face of the film itself, so it says nothing of nucleation on another material. Its values are calculated, and use a measurement only where they say so. The precursor and the process may never have been tried, and volatility wasn't calculated. * marks an adsorbed species, (g) a gas and (s) a solid. Formulas show which atoms are joined, and no multiple bonds.", "caveat": "In rev-vdW-DF2's tests of this slab with Cl, CO and an adatom, a finer k-mesh than the energies' moved an energy of adsorption by up to 0.008 eV (0.5%), a wider cell (where the site was the same) by 0.005 eV (0.3%), and more held layers by 0.05 eV (3.1%), where the percentages are of those energies' mean size.", "series": ["Thermal ALD on Mo₃Si(110) with SiHCl3 and then H2, in which the metal's precursor changes", "Thermal ALD on Mo₃Si(110) from Mo(PF3)6, in which the co-reactant changes", "Thermal ALD from Mo(PF3)6 and SiHCl3 and then H2, in which the film or its face changes"], "conditions": "Mo(PF3)6 at 10 Pa for 2 s, then SiHCl3 at 100 Pa for 10 s, then H2 at 100 Pa for 10 s, each followed by 5 s in vacuum.", "method": {"slab": "The slab was cut from the crystal at rev-vdW-DF2's lattice (a = 4.891 Å), and is 6.7 Å thick, with its lowest 44% of atoms held and Si outermost. In rev-vdW-DF2 it had the lowest surface energy of 15 endings of 5 low-index faces that aren't polar, each in its smallest cell, at chemical potentials midway between those of the film's equilibria with its two neighbouring solids.", "dft": "Plane-wave PAW DFT in our DFT code. Each adsorbed fragment and each step was calculated alone on a slab about 11 to 14 Å wide. Learned potentials proposed poses and paths, and rev-vdW-DF2 gave the structures and the adsorbates' harmonic vibrations. r²SCAN+rVV10, optB88-vdW and RPBE are single points on those. optB88-vdW is close kin to rev-vdW-DF2, so their agreement shows little. RPBE has no dispersion, and can leave a molecule unbound on those structures, which acts as a false barrier to its landing, so its kinetics means little for bulky precursors.", "network": "The steps were listed by rule: the loss of each ligand, the scissions of small fragments, chosen transfers of H and of ligands, and the ways to volatile products. A step outside that list may be faster. A metal complex or silane that any of our cycles doses is taken only in the pose in which it lands, even where a step makes it on the face. Some have a form that is lower by 0.2 to about 2 eV, so such a step can be far too slow.", "rates": "Harmonic transition-state theory, on the adsorbates' own modes less a saddle's lowest, with those under 50 cm⁻¹ raised to that, and ideal gases with their full entropy. There's no tunnelling, and equivalent paths count once. Diffusion and a molecule's landing in its adsorbed state are assumed to have no barrier. An atom joins or leaves a solid, with no barrier, as a bare adatom. On a flat face a lone one usually lies well above the solid, so the last ligand may leave more easily at a real step or island. A metal atom can also do so with one of the face's O, as at a kink, and in a further run with one halogen. Either can give etching, which may or may not be real. Where DFT's layers of a compound film's own elements, or of Al or Zn, gather into islands, atoms also pass straight between those and the solids, which can speed etching as well as growth, though a step's values are a lone adatom's. Other atoms first have to leave theirs.", "simulation": "Our own mean-field rate equations, with 15 sites a nm² and nothing fitted to measurements, ran from the clean face for up to 100 cycles. Residues can go on building up for thousands, so even a growth that isn't marked as still changing may later fall, or stop. By-products never return, one with a metal, Si or B but no C or H leaves no faster than its vapour pressure in that functional allows (where it isn't also a reactant, and the calculated solids and 100 Pa of O2 can make it up; RPBE's is often many powers of ten above the others', and can give false etching), and the face keeps its structure. In a cycle, residues stay on top and block the face, and a solid that their chemical potentials favour is only noted. The precursor was also run by itself, on the steps that all its cycles on this face share, and once more with its metal's carbides, nitrides, oxides and phosphides free to grow and one atomic layer of the film within reach. Any carbon of its own can also become graphite, with no barrier, in a third such run, and in no other. In those three its own O, and its N except on a nitride, are crowded as its other fragments are. No other solid has a surface of its own, so the model can miss the growth of an oxide that ends a real window. The cycles ended sooner only where they repeated exactly, or were very slow to integrate. Any others are marked as still changing if their deposit varied by over 5% plus 0.005 atoms a nm² in the last 30, unless they swing. A swing's mean can depend on the time steps. The metal and each calculated compound of the film's two elements can grow, with no barrier to nucleation or to mixing, though a bare metal atom reaches a compound only through its pure solid, and one atomic layer of the earlier film can react in each cycle, or in the whole of a reactant's run by itself. Many windows rest on that depth. Si or B that nothing takes up stays adsorbed, so its dose limits itself by assumption. Bare foreign adatoms that are under 1e-20 a site name no solid, unless the face also holds islands of them, or bare carbon chains.", "crowding": "A fragment's binding weakens as in DFT's layers of it, or of one with the same two or more atoms other than H, and steeply beyond the densest, which a small cell can make too sharp for a large ligand. Any other, and NH3, is raised by the layer's spreading pressure times its van der Waals footprint, and if it's volatile by at most its binding. Any attraction in DFT's layers is left out, unless single atoms gather into islands. A gas with a calculated vapour pressure counts as volatile above 1e-4 Pa, a sharp switch that can itself start or stop the growth. Only this cycle's own layers lend their curves, so another cycle on this face may crowd the same fragment differently. A molecule that may lie on top of the layer takes almost no room, so one that evaporates slowly can pile up past a layer. A metal complex's saddle is raised as its reactants are, and any other by the mean of its two sides. There are no hydrogen bonds between unlike species, so NH3 and H2O are hindered too much. In 5678 of our rev-vdW-DF2 calculations of a fragment or a saddle in a layer of another, made after this rule was chosen, the mean rise was 0.52 eV, and 0.80 eV by this rule, whose mean error was 0.50 eV (77% of the rises' mean size). 40% of those layers were of O, CO, Cl or F, and 75% on pure metals. A full layer can jam, since a step's products need their whole size in it, which can give a false lack of growth. Growth can be very sensitive to those sizes: making one residue 7% smaller cut one cycle's a hundredfold, and giving fragments that differ only in H their own sizes, in place of one, moved some onsets by over 200 K, in several functionals alike. The model also assumes that H crowds only H, that bare metal atoms crowd only each other, that a co-reactant's own O, N, halogen, Si, B, Al or Zn species crowd only each other (but for O beside a halide or oxide precursor), and that all the rest crowd each other. In DFT's layers those groups do crowd each other. The assumption stands in for a real layer's defects and for reactions on top of it, so the groups' amounts can add up to more than a real face holds. One further run has a single group."}, "checks_against_measurements": ["This model missed our pass mark against published processes (70% of each outcome right, and temperatures within 50 K, better than guessing their median and 75% in order). So did an earlier version, whose cases guided its changes. It ran at its own doses, on flat faces, and is fitted to no case, but wasn't built blind to any. Growth counted, self-limited or not, at any temperature that the paper tried, unless one foreign solid stayed favoured. The figures are rev-vdW-DF2's. Its new cases are too few for a pass. Of 6 processes that grew the metal, it grew it in 3, but all of those are just old cases with one more dose. In 6 that grew an oxide or a nitride, it grew no metal, but nothing else either. For 7 precursors, its temperatures of decomposition were a mean 219 K from the published ones (42% of the absolute temperature; +162 K with its sign), or 120 K (23%; +40 K) if their carbon can become graphite, against 85 K for guessing their median. Many of the published ones are only upper bounds, and one is disputed. On the old cases, which are no test of the changes, it grew the metal in 19 of the 24 that did (RPBE in 4, and rev-vdW-DF2 in 2 if every adsorbate crowds every other), and wrongly in 3 of the 11 that didn't. It was off by 78 K (16%; +58 K) in 18 lowest reported temperatures of growth, against 47 K for guessing, and by 267 K (50%; +255 K) in 8 of decomposition, or 126 K (24%; +37 K) with graphite, against 86 K. Temperatures outside 50 to 650 °C count as those ends, and without graphite 9 of the 15 precursors didn't decompose below 650 °C. Most of the processes that grew the metal burn the ligands of Ru, Rh or Ir, and none confirms the model's growth from a chloride, or of a silicide or an aluminide.", "Against the tabulated enthalpies of 26 whole reactions of 12 precursors (halides, carbonyls and RuO₄), for each molecule of precursor, the mean absolute error was 1.57 eV (47% of the mean size) in rev-vdW-DF2, 1.59 (47%) in r²SCAN+rVV10, 1.94 (57%) in optB88-vdW and 1.76 (52%) in RPBE. Every one was too far uphill in every method, so the methods' spread doesn't show this error. VASP repeated three of them in all but RPBE, and was a further 0.05 to 0.36 eV uphill (2% to 13% of the error). In rev-vdW-DF2, 93 differences between them of over 0.3 eV (5.1 on average) were 15% off, and 95% had the right sign. So rev-vdW-DF2 missed our pass mark (0.5 eV and 15%). For 3 that burn two precursors' ligands, the mean absolute error was 5.53 eV (8.9% of the mean size) in rev-vdW-DF2, 4.46 (7.1%) in r²SCAN+rVV10, 5.67 (9.1%) in optB88-vdW and 4.88 (7.8%) in RPBE. So rev-vdW-DF2 missed our pass mark (the same).", "Against 15 barriers of small molecules on Ru, Rh, Ir and NiAl, derived from measurements (three are those of functionals that match molecular beams, one of them RPBE), the mean absolute error was 0.41 eV (46% of the mean size) in rev-vdW-DF2, 0.50 (55%) in r²SCAN+rVV10, 0.35 (39%) in optB88-vdW and 0.16 (18%) in RPBE. On average rev-vdW-DF2 put the 7 from the gas 0.56 eV (77%) too low, the 5 splittings on the surface 0.29 eV (31%) too low and the 3 recombinations 0.28 eV (22%) too high. In rev-vdW-DF2, 29 differences between them of over 0.2 eV (0.87 on average) were 58% off, and 86% had the right sign. So rev-vdW-DF2 missed our pass mark (0.2 eV and 25%, with differences under 50% off and 85% right in sign). RPBE met it. Trends between faces are barely tested. No measured case had a halogen, a precursor or a large ligand, or was on Mo or a silicide.", "Against 9 binding energies of H, O and small molecules on Ru, Rh and Ir, derived from measurements, the mean absolute error was 0.33 eV (29% of the mean size) in rev-vdW-DF2, 0.49 (43%) in r²SCAN+rVV10, 0.33 (29%) in optB88-vdW and 0.29 (25%) in RPBE. In rev-vdW-DF2, all of them were too strong. RPBE's error is mostly that of NH₃ and two alkanes, which it binds too weakly or not at all. In rev-vdW-DF2, 7 differences between them of over 0.2 eV (0.61 on average) were 25% off, and 100% had the right sign. So rev-vdW-DF2 missed our pass mark (0.2 eV and 25%, with differences under 50% off and 85% right in sign). Trends between faces are barely tested. No measured case had a halogen, a precursor or a large ligand, or was on Mo or a compound."], "this_network": {"fragments": 63, "steps": {"with a saddle": 70, "with no saddle on their lowest proposed path": 4, "with an estimated top": 1, "dropped, since a fragment of theirs falls apart by itself": 2}, "layers": 11}, "how_steps_are_given": "Each functional's list is the reaction energy and the barrier (electronic, in eV), and log10 of the rate constant per second at 200, 300 and 400 °C. All are for the bare face, and count from reactants that lie apart, so crowding changes them. A rate is the constant times each reactant's coverage, and a landing's is for one site at its dose's pressure. The bonds and the prefactor are rev-vdW-DF2's, and the prefactor goes with the electronic barrier at 300 °C. The lists of fastest steps rank only scissions, chosen transfers and desorption, and not additions or most other reverse steps, which may be faster.", "cycle": {"simulation": "rev-vdW-DF2's at 400 °C", "outcome": "no growth of Mo3Si", "route": "A closed route for one unit of film, which doesn't run at any useful rate. It's pieced together from the commonest steps in any of that simulation's cycles, with a preference for taking up a co-reactant and for ordinary by-products. On balance this route takes up no H2.", "net": {"reaction": "3 Mo(PF3)6(g) + 2 SiHCl3(g) → Mo3Si(s) + SiCl4(g) + 18 PF3(g) + 2 HCl(g)", "electronic energy, and free energy at 200, 300 and 400 °C with each gas at 1 bar, in eV": {"rev-vdW-DF2": [9.41, -4.48, -7.09, -9.66], "r²SCAN+rVV10": [13.31, -0.57, -3.18, -5.75], "optB88-vdW": [10.01, -3.87, -6.49, -9.05], "RPBE": [5.83, -8.06, -10.67, -13.24]}, "agreement": "The functionals agree on the sign at 300 °C, where they differ by up to 7.49 eV, or 109% of its mean size.", "by_other_methods": {"about": "Enthalpy at 298 K, partly from measurement. The gases and the solid's free atoms are in each method, in Gaussians, with rev-vdW-DF2's vibrations. The atoms condense by their elements' measured enthalpies of sublimation (CRC Handbook, 2000), and a compound forms from its elements in rev-vdW-DF2. It has no spin–orbit coupling, whose lowering of a heavy atom would put deposition further downhill. No rate or simulation uses it. Against the tabulated enthalpies of 12 reductions of gaseous halides and oxides by H₂, the mean absolute error was 0.46 eV (20% of the mean size) in ωB97M-V, 0.55 (23%) in ωB97M(2) and 0.35 (15%) in CCSD(T). So ωB97M-V missed our pass mark (0.5 eV and 15%). On the 26 reactions by which the slabs' methods were checked, the mean absolute error was 0.72 eV (21% of the mean size) in ωB97M-V, 0.85 (25%) in ωB97M(2) and 0.32 (9.4%) in CCSD(T). On the 3 that burn ligands, the mean absolute error was 1.68 eV (2.7% of the mean size) in ωB97M-V, 1.68 (2.7%) in ωB97M(2) and 0.32 (2.1%) in CCSD(T) (on the 1 that gave a value). No scored case had Rh or Ir.", "enthalpy_at_25_°C_eV": {"ωB97M-V": 6.95, "ωB97M(2)": 9.24}}}, "doses": [{"dose": "Mo(PF3)6", "sum": "3/5 MoSi2(s) + 3 Mo(PF3)6(g) → 6/5 Mo3Si(s) + 18 PF3(g)", "steps": [{"step": "Mo(PF3)6(g) → Mo(PF3)6*", "times": "3", "rev-vdW-DF2": [-0.48, 0.0, 3.2, 2.6, 2.2], "r²SCAN+rVV10": [-0.65, 0.0, 3.5, 3.5, 3.4], "optB88-vdW": [-0.7, 0.0, 3.5, 3.5, 3.4], "RPBE": [0.36, 0.36, -5.8, -4.8, -4.2]}, {"step": "Mo(PF3)6* → Mo(PF3)5* + PF3*", "times": "3", "rev-vdW-DF2": [-1.04, 1.34, -0.6, 1.9, 3.6], "r²SCAN+rVV10": [-1.19, 1.45, -1.7, 0.9, 2.8], "optB88-vdW": [-0.98, 1.25, 0.4, 2.7, 4.3], "RPBE": [0.46, 1.54, -2.7, 0.1, 2.1], "bonds_at_the_saddle": "Mo–P 3.81 Å", "log10_prefactor": 13.6}, {"step": "Mo(PF3)5* → Mo(PF3)4* + PF3*", "times": "3", "rev-vdW-DF2": [-1.78, 0.01, 12.2, 12.3, 12.3], "r²SCAN+rVV10": [-1.74, 0.0, 12.4, 12.4, 12.4], "optB88-vdW": [-1.62, 0.01, 12.2, 12.2, 12.2], "RPBE": [-1.93, 0.0, 12.4, 12.4, 12.4], "bonds_at_the_saddle": "Mo–F 2.74 Å", "log10_prefactor": 12.3}, {"step": "Mo(PF3)4* → Mo(PF3)3* + PF3*", "times": "3", "rev-vdW-DF2": [-1.24, 0.91, 5.1, 6.8, 8.0], "r²SCAN+rVV10": [-1.21, 1.13, 2.8, 4.8, 6.3], "optB88-vdW": [-1.15, 0.83, 5.9, 7.4, 8.5], "RPBE": [-1.11, 0.76, 6.7, 8.1, 9.1], "bonds_at_the_saddle": "Mo–P 3.40 Å", "log10_prefactor": 14.8}, {"step": "Mo(PF3)3* → Mo(PF3)2* + PF3*", "times": "3", "rev-vdW-DF2": [0.13, 1.26, 0.7, 3.0, 4.7], "r²SCAN+rVV10": [0.24, 1.48, -1.6, 1.1, 3.1], "optB88-vdW": [0.15, 1.21, 1.2, 3.5, 5.0], "RPBE": [-0.1, 1.14, 2.0, 4.1, 5.6], "bonds_at_the_saddle": "Mo–P 3.37 Å", "log10_prefactor": 14.1}, {"step": "Mo(PF3)2* → Mo(PF3)* + PF3*", "times": "3", "rev-vdW-DF2": [0.06, 1.13, 2.0, 4.1, 5.6], "r²SCAN+rVV10": [0.17, 1.36, -0.4, 2.1, 3.9], "optB88-vdW": [0.07, 1.08, 2.6, 4.6, 6.0], "RPBE": [-0.04, 1.08, 2.6, 4.6, 6.0], "bonds_at_the_saddle": "Mo–P 3.21 Å", "log10_prefactor": 14.1}, {"step": "Mo(PF3)* → Mo* + PF3*", "times": "3", "note": "Its lowest proposed path had no saddle. Any further barrier is the height of a pose on that path over the lowest one.", "rev-vdW-DF2": [-0.04, 1.15, 2.4, 4.6, 6.1], "r²SCAN+rVV10": [-0.06, 1.32, 0.6, 3.1, 4.9], "optB88-vdW": [-0.01, 1.11, 2.8, 5.0, 6.5], "RPBE": [0.08, 1.02, 3.8, 5.8, 7.2], "log10_prefactor": 14.7}, {"step": "PF3* → PF3(g)", "times": "18", "rev-vdW-DF2": [1.44, 1.44, 2.2, 4.6, 6.3], "r²SCAN+rVV10": [1.68, 1.68, -0.4, 2.5, 4.5], "optB88-vdW": [1.43, 1.43, 2.2, 4.7, 6.4], "RPBE": [0.87, 0.87, 8.2, 9.7, 10.6], "log10_prefactor": 17.3}, {"step": "3/5 MoSi2(s) → 1/5 Mo3Si(s) + Si*", "reaction_energy_eV": {"rev-vdW-DF2": 0.23, "r²SCAN+rVV10": 0.28, "optB88-vdW": 0.2, "RPBE": 0.29}}, {"step": "Mo* → Mo(s)", "times": "3", "reaction_energy_eV": {"rev-vdW-DF2": -1.19, "r²SCAN+rVV10": -1.27, "optB88-vdW": -1.19, "RPBE": -1.09}}, {"step": "3 Mo(s) + Si* → Mo3Si(s)", "reaction_energy_eV": {"rev-vdW-DF2": -0.87, "r²SCAN+rVV10": -1.03, "optB88-vdW": -0.8, "RPBE": -0.95}}]}, {"dose": "SiHCl3", "sum": "1/5 Mo3Si(s) + 2 SiHCl3(g) → 3/5 MoSi2(s) + SiCl4(g) + 2 HCl(g)", "steps": [{"step": "SiHCl3(g) → SiHCl3*", "times": "2", "rev-vdW-DF2": [-0.49, 0.0, 4.8, 4.8, 4.8], "r²SCAN+rVV10": [-0.52, 0.0, 4.8, 4.8, 4.8], "optB88-vdW": [-0.56, 0.0, 4.8, 4.8, 4.8], "RPBE": [0.21, 0.21, -0.8, -0.2, 0.3]}, {"step": "SiHCl3* → SiHCl2* + Cl*", "note": "Its top is the highest of several saddles.", "rev-vdW-DF2": [-1.01, 0.01, 12.0, 12.0, 12.0], "r²SCAN+rVV10": [-0.93, 0.0, 12.0, 12.0, 12.0], "optB88-vdW": [-0.89, 0.02, 11.8, 11.8, 11.9], "RPBE": [-0.76, 0.08, 11.1, 11.3, 11.4], "bonds_at_the_saddle": "Si–Cl 2.04 Å", "log10_prefactor": 12.0}, {"step": "SiHCl3* → SiCl3* + H*", "rev-vdW-DF2": [-0.91, 0.0, 12.1, 12.1, 12.1], "r²SCAN+rVV10": [-0.84, 0.0, 12.2, 12.2, 12.2], "optB88-vdW": [-0.79, 0.02, 11.9, 11.9, 11.9], "RPBE": [-0.56, 0.09, 11.1, 11.3, 11.4], "bonds_at_the_saddle": "Si–H 1.53 Å", "log10_prefactor": 12.1}, {"step": "SiHCl2* → SiHCl* + Cl*", "rev-vdW-DF2": [-0.02, 0.18, 10.6, 10.9, 11.2], "r²SCAN+rVV10": [-0.05, 0.18, 10.6, 10.9, 11.2], "optB88-vdW": [0.02, 0.21, 10.3, 10.7, 10.9], "RPBE": [0.07, 0.21, 10.3, 10.6, 10.9], "bonds_at_the_saddle": "Si–Cl 2.57 Å", "log10_prefactor": 12.5}, {"step": "SiHCl* → SiCl* + H*", "rev-vdW-DF2": [0.21, 0.21, 10.8, 11.3, 11.6], "r²SCAN+rVV10": [0.2, 0.2, 11.0, 11.4, 11.7], "optB88-vdW": [0.26, 0.26, 10.3, 10.8, 11.2], "RPBE": [0.26, 0.26, 10.3, 10.8, 11.2], "bonds_at_the_saddle": "Si–H 2.40 Å", "log10_prefactor": 13.1}, {"step": "SiCl* → Cl* + Si*", "rev-vdW-DF2": [-0.14, 0.24, 10.0, 10.4, 10.7], "r²SCAN+rVV10": [-0.07, 0.36, 8.7, 9.3, 9.8], "optB88-vdW": [-0.07, 0.27, 9.6, 10.1, 10.5], "RPBE": [0.12, 0.39, 8.4, 9.1, 9.6], "bonds_at_the_saddle": "Si–Cl 2.30 Å", "log10_prefactor": 12.5}, {"step": "SiCl3* + Cl* → SiCl4*", "note": "Its top is the highest of several saddles.", "rev-vdW-DF2": [1.21, 1.47, -3.3, -0.5, 1.4], "r²SCAN+rVV10": [1.04, 1.39, -2.5, 0.1, 2.0], "optB88-vdW": [1.14, 1.47, -3.3, -0.5, 1.4], "RPBE": [0.78, 1.41, -2.6, 0.0, 1.9], "bonds_at_the_saddle": "Si–Cl 2.14 Å", "log10_prefactor": 12.4}, {"step": "SiCl4* → SiCl4(g)", "rev-vdW-DF2": [0.43, 0.43, 11.7, 12.3, 12.7], "r²SCAN+rVV10": [0.47, 0.47, 11.3, 11.9, 12.4], "optB88-vdW": [0.54, 0.54, 10.6, 11.3, 11.9], "RPBE": [-0.3, 0.0, 13.0, 13.1, 13.1], "log10_prefactor": 16.1}, {"step": "Cl* + H* → HCl*", "times": "2", "rev-vdW-DF2": [0.87, 0.92, 4.7, 6.5, 7.7], "r²SCAN+rVV10": [0.9, 0.96, 4.3, 6.1, 7.4], "optB88-vdW": [0.83, 0.88, 5.1, 6.8, 8.0], "RPBE": [0.72, 0.74, 6.5, 8.0, 9.1], "bonds_at_the_saddle": "Cl–H 1.33 Å", "log10_prefactor": 14.6}, {"step": "HCl* → HCl(g)", "times": "2", "rev-vdW-DF2": [0.29, 0.29, 11.6, 12.0, 12.2], "r²SCAN+rVV10": [0.32, 0.32, 11.2, 11.7, 12.0], "optB88-vdW": [0.3, 0.3, 11.5, 11.9, 12.2], "RPBE": [-0.12, 0.0, 13.0, 13.1, 13.1], "log10_prefactor": 14.5}, {"step": "1/5 Mo3Si(s) + Si* → 3/5 MoSi2(s)", "reaction_energy_eV": {"rev-vdW-DF2": -0.23, "r²SCAN+rVV10": -0.28, "optB88-vdW": -0.2, "RPBE": -0.29}}]}]}, "competing_reactions": {"fastest_steps_of_each_reactant_and_ligand": {"Mo(PF3)6*": [{"step": "Mo(PF3)6* → Mo(PF3)6(g)", "rev-vdW-DF2": [0.48, 0.48, 13.0, 13.1, 13.1], "r²SCAN+rVV10": [0.65, 0.65, 11.5, 12.5, 13.1], "optB88-vdW": [0.7, 0.7, 11.0, 12.0, 12.8], "RPBE": [-0.36, 0.0, 13.0, 13.1, 13.1], "log10_prefactor": 17.3}, {"step": "Mo(PF3)6* → Mo(PF3)5* + PF3*", "values": "as above"}], "SiHCl3*": [{"step": "SiHCl3* → SiCl3* + H*", "values": "as above"}, {"step": "SiHCl3* → SiHCl2* + Cl*", "values": "as above"}, {"step": "SiHCl3* → SiHCl3(g)", "rev-vdW-DF2": [0.49, 0.49, 11.2, 12.0, 12.5], "r²SCAN+rVV10": [0.52, 0.52, 10.9, 11.7, 12.2], "optB88-vdW": [0.56, 0.56, 10.5, 11.3, 11.9], "RPBE": [-0.21, 0.0, 13.0, 13.1, 13.1], "log10_prefactor": 16.2}], "H2*": [{"step": "H2* → H2(g)", "rev-vdW-DF2": [0.38, 0.38, 11.6, 12.2, 12.5], "r²SCAN+rVV10": [0.45, 0.45, 10.9, 11.5, 12.0], "optB88-vdW": [0.32, 0.32, 12.2, 12.6, 12.9], "RPBE": [0.16, 0.16, 13.0, 13.1, 13.1], "log10_prefactor": 15.5}, {"step": "H2* → 2 H*", "rev-vdW-DF2": [0.2, 0.24, 10.7, 11.1, 11.3], "r²SCAN+rVV10": [0.16, 0.26, 11.1, 11.4, 11.6], "optB88-vdW": [0.27, 0.27, 9.9, 10.4, 10.7], "RPBE": [0.3, 0.3, 9.7, 10.2, 10.6], "bonds_at_the_saddle": "H–H 1.39 Å", "log10_prefactor": 13.2}], "PF3*": [{"step": "PF3* → PF2* + F*", "rev-vdW-DF2": [-0.15, 0.84, 3.9, 5.4, 6.5], "r²SCAN+rVV10": [-0.01, 0.97, 2.5, 4.3, 5.5], "optB88-vdW": [-0.16, 0.86, 3.6, 5.2, 6.3], "RPBE": [-0.2, 0.91, 3.1, 4.8, 6.0], "bonds_at_the_saddle": "P–F 2.01 Å", "log10_prefactor": 12.8}, {"step": "PF3* → PF3(g)", "values": "as above"}]}, "the_precursor_alone": {"about": "One dose and purge of the precursor on the clean face at 400 °C, in rev-vdW-DF2's simulation.", "gases_given_off_less_taken_up_per_nm2": {}, "left_on_each_nm2": {}}, "by_thermodynamics": {"about": "Each reactant's most favourable overall reaction by itself or with the film, whatever its rate, among the calculated solids and this network's gases, by rev-vdW-DF2's free energy at 300 °C.", "Mo(PF3)6": {"reaction": "9/2 Mo3Si(s) + Mo(PF3)6(g) → 17/4 Mo3P(s) + 7/4 MoP(s) + 9/2 SiF4(g)", "electronic energy, and free energy at 200, 300 and 400 °C with each gas at 1 bar, in eV": {"rev-vdW-DF2": [-14.88, -17.57, -18.08, -18.58], "r²SCAN+rVV10": [-14.8, -17.5, -18.01, -18.51], "optB88-vdW": [-15.12, -17.81, -18.32, -18.82], "RPBE": [-14.39, -17.09, -17.6, -18.1]}, "agreement": "The functionals agree on the sign at 300 °C, where they differ by up to 0.72 eV, or 4% of its mean size."}, "SiHCl3": {"reaction": "5/16 Mo3Si(s) + SiHCl3(g) → 3/16 Mo5Si3(s) + 3/4 SiCl4(g) + 1/2 H2(g)", "electronic energy, and free energy at 200, 300 and 400 °C with each gas at 1 bar, in eV": {"rev-vdW-DF2": [-0.18, -0.26, -0.27, -0.28], "r²SCAN+rVV10": [-0.19, -0.27, -0.28, -0.29], "optB88-vdW": [-0.14, -0.21, -0.22, -0.23], "RPBE": [-0.11, -0.18, -0.2, -0.21]}, "agreement": "The functionals agree on the sign at 300 °C, where they differ by up to 0.08 eV, or 33% of its mean size."}, "H2": "none"}, "decomposition_in_the_gas": {"method": "Single points in Gaussian bases in our DFT code, on PBE0-D3(BJ) structures, for the single steps that a search with the learned potential OrbMol-v2 found likeliest. Saddles have transition-state theory's rates, and bonds that break without one a ceiling, from rejoining at every collision. The rates are for 10 Pa of the vapour in 100 Pa of N2, and are forward ones alone, so less is lost where the products rejoin. Surfaces, chains and routes of several steps aren't counted, and can be far faster. Against 5 measured rates of silanes' and aluminium alkyls' eliminations at high pressure, the rates were off by a mean factor of 18.1 in ωB97M-V, 19.8 in PBE0-D3(BJ) and 86.0 in r²SCAN-D4. As free-energy barriers, in ωB97M-V, 8 differences between them of over 0.2 eV (0.68 on average) were 29% off, and 100% had the right sign. So ωB97M-V missed our pass mark (tenfold, with differences under 50% off and 85% right in sign). No transition metal's rate was checked, nor the slowing at low pressure. These rates aren't in the simulation.", "Mo(PF3)6": {"fastest_at_400_°C": "Mo(PF3)6 → Mo(PF3)5 + PF3", "log10 of a ceiling on the calculated channels' forward rate per second at 200, 300 and 400 °C": {"ωB97M-V": [0.9, 4.5, 6.5], "PBE0-D3(BJ)": [0.1, 3.7, 6.2], "r²SCAN-D4": [0.7, 4.3, 6.5], "ωB97M(2)": [-0.1, 3.6, 6.1]}}, "SiHCl3": {"fastest_at_400_°C": "SiHCl3 → SiCl2 + HCl", "log10 of the calculated channels' forward rate per second at 200, 300 and 400 °C": {"ωB97M-V": [-18.0, -12.5, -8.6], "PBE0-D3(BJ)": [-16.2, -11.0, -7.4], "r²SCAN-D4": [-15.6, -10.5, -7.0], "ωB97M(2)": [-18.8, -13.1, -9.2], "CCSD(T)": [-18.4, -12.8, -8.9]}}, "H2": {"fastest_at_400_°C": "H2 → 2 H", "log10 of a ceiling on the calculated channels' forward rate per second at 200, 300 and 400 °C": {"ωB97M-V": [-39.8, -31.6, -25.8], "PBE0-D3(BJ)": [-38.0, -30.1, -24.5], "r²SCAN-D4": [-39.4, -31.3, -25.6], "ωB97M(2)": [-39.8, -31.6, -25.8], "CCSD(T)": [-40.2, -31.9, -26.1]}}}}, "simulated_growth": {"about": "Simulated every 25 °C. Growth is the metal's atoms a nm² in the last cycle, and counts from 0.15. It's unlimited, as in chemical vapour deposition, if it's over 30 or if a dose of the precursor by itself still deposits over a quarter as much after 200 to 1,900 s of it, on the shared steps, which lack any traps or routes that this cycle's add. That deposit may then still be changing, by tenfold or more. What one reactant deposits otherwise is named at about that share, and etching is a net loss of the metal. Such rates assume an endless supply of gas. Self-limited growth needn't be saturated, since the cycle may clear the residues that stop a reactant by itself. A window is where growth is self-limited, the metal's share of the deposit is within 9 at.% of the film's, the precursor doesn't go on depositing with its residues, and no foreign solid is named. One is named only if it's favoured at the end of every dose (in unlimited growth, of the precursor's), among the elements and the incomplete set of compounds, nearly all binary, that were calculated. The face also has to hold over one atom a nm² of each of its foreign elements, even if only in whole ligands, so a solid may be favoured within a window too. Of several, the one that gains most for each of its atoms is named, though another may be more stable. All four functionals put every checked deposition from a halide, a carbonyl or RuO4 too far uphill, by about half of its enthalpy's mean size, so a lack of growth, or etching, may be false even where they agree.", "rev-vdW-DF2": {"outcomes": {"50 to 650 °C": "no growth of Mo3Si"}, "°C": [100, 150, 200, 250, 300, 350, 400], "Mo in a cycle": [0, 0, 0, 0, 0, 0, 0], "Si in a cycle": [0, 0, 0, 0, 0, 0, 0], "Mo from the precursor alone": [0, 0, 0, 0, 0, 0, 0], "at_400_°C_where_the_cycles_give_no_growth": {"left_on_each_nm2": {"Si*": 3.0}, "most_limiting_step": "Mo(PF3)6* → Mo(PF3)5* + PF3*, in the dose and purge of Mo(PF3)6. Its barrier on the bare face is 1.34 eV. Made ten times faster both ways, it raises the growth a few cycles later from 1.2e-06 to 1.2e-05, the most of 27 tried that pile up no residue. Over the last 20 of 200 more cycles the mean growth is 1.2e-05 with that haste, and 1.2e-06 without."}}, "r²SCAN+rVV10": {"outcomes": {"50 to 650 °C": "no growth of Mo3Si"}, "°C": [100, 150, 200, 250, 300, 350, 400], "Mo in a cycle": [0, 0, 0, 0, 0, 0, 0], "Si in a cycle": [0, 0, 0, 0, 0, 0, 0], "Mo from the precursor alone": [0, 0, 0, 0, 0, 0, 0], "at_400_°C_where_the_cycles_give_no_growth": {"left_on_each_nm2": {"Si*": 5.5}, "most_limiting_step": "Mo(PF3)6* → Mo(PF3)5* + PF3*, in the dose and purge of Mo(PF3)6. Its barrier on the bare face is 1.45 eV. Made ten times faster both ways, it raises the growth a few cycles later from 3.1e-06 to 3.1e-05, the most of 27 tried that pile up no residue. Over the last 20 of 200 more cycles the mean growth is 3.1e-05 with that haste, and 3.1e-06 without."}}, "optB88-vdW": {"outcomes": {"50 to 650 °C": "no growth of Mo3Si"}, "°C": [100, 150, 200, 250, 300, 350, 400], "Mo in a cycle": [0, 0, 0, 0, 0, 0, 0], "Si in a cycle": [0.037, 0, 0, 0, 0, 0, 0], "Mo from the precursor alone": [0, 0, 0, 0, 0, 0, 0], "still_changing_in_the_last_cycle": "50 °C", "at_400_°C_where_the_cycles_give_no_growth": {"left_on_each_nm2": {"Si*": 2.5, "P*": 0.066}, "most_limiting_step": "Mo(PF3)6* → Mo(PF3)5* + PF3*, in the dose and purge of Mo(PF3)6. Its barrier on the bare face is 1.25 eV. Made ten times faster both ways, it raises the growth a few cycles later from 0.00023 to 0.0022, the most of 27 tried that pile up no residue. Over the last 20 of 200 more cycles the mean growth is 0.0014 with that haste, and 0.00022 without."}}, "RPBE": {"outcomes": {"50 to 650 °C": "no growth of Mo3Si"}, "°C": [100, 150, 200, 250, 300, 350, 400], "Mo in a cycle": [0, 0, 0, 0, 0, 0, -0.0077], "Si in a cycle": [0, 0, 0, 0, 0, 0, 0], "Mo from the precursor alone": [0, 0, 0, 0, 0, 0, 0], "still_changing_in_the_last_cycle": "100 °C", "at_400_°C_where_the_cycles_give_no_growth": {"left_on_each_nm2": {}}}, "rev-vdW-DF2, if every adsorbate crowds every other": {"50 to 650 °C": "no growth of Mo3Si"}, "rev-vdW-DF2, if a metal atom can join or leave the film with one halogen, as at a kink": {"50 to 650 °C": "no growth of Mo3Si"}}, "one_simulated_cycle": {"about": "Cycle 100 of rev-vdW-DF2's simulation at 400 °C, on each nm². Only the largest amounts are given.", "doses": [{"dose": "Mo(PF3)6", "gases_given_off_less_taken_up": {}, "left_after_its_purge": {"Si*": 3.0}, "change_in_solids": {}}, {"dose": "SiHCl3", "gases_given_off_less_taken_up": {"SiHCl3(g)": -1800, "SiCl2(g)": 1300, "HCl(g)": 720, "H2(g)": 540, "SiCl4(g)": 540, "SiH2Cl2(g)": 0.11}, "left_after_its_purge": {"Cl*": 2.9, "Si*": 1.9, "SiCl*": 0.052}, "change_in_solids": {"MoSi2(s)": 0.72, "Mo5Si3(s)": -0.14}}, {"dose": "H2", "gases_given_off_less_taken_up": {"HCl(g)": 3.0, "H2(g)": -1.5}, "left_after_its_purge": {"Si*": 3.0}, "change_in_solids": {"MoSi2(s)": -0.72, "Mo5Si3(s)": 0.14}}]}, "simulated_window_up_to_400_°C": {"rev-vdW-DF2": "none", "r²SCAN+rVV10": "none", "optB88-vdW": "none", "RPBE": "none", "agreement": "No functional has one.", "rev-vdW-DF2, if every adsorbate crowds every other": "none", "rev-vdW-DF2, if a metal atom can join or leave the film with one halogen, as at a kink": "none"}}